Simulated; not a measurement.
{"step": "CH3I* → CH3* + I*", "face": "TiN(100)", "about": "Part of a network of reactions for the thermal atomic layer deposition of TiN on itself. The slab was cut from the crystal at rev-vdW-DF2's lattice (a = 4.230 Å), and is 6.4 Å thick, with its lowest 50% of atoms held and N and Ti outermost. In rev-vdW-DF2 it had the lowest surface energy of 6 endings with the film's own formula, of 6 low-index faces that aren't polar, each in its smallest cell. In rev-vdW-DF2's tests of this slab with Cl, CO and an adatom, a finer k-mesh than the energies' moved an energy of adsorption by up to 0.03 eV (1.4%), a wider cell (where the site was the same) by 0.010 eV (0.5%), and more held layers by 0.12 eV (6.2%), where the percentages are of those energies' mean size. Its low work function can bring the program's warning of density in the vacuum, but 7.5 Å more vacuum moved the energies of NH₃, NH₂ and Br by under 0.001 eV (0.1% of their binding). Vibrations are taken on a rigid slab, so by the reduced mass the stretch of a bond to one of its N, other than H's, can be a quarter or more too low.", "method": "Plane-wave PAW DFT in our DFT code. rev-vdW-DF2 made the structures and vibrations, from starts that learned potentials proposed, and r²SCAN+rVV10, optB88-vdW and RPBE are single points on those structures. optB88-vdW is close kin to rev-vdW-DF2, so their agreement shows little, and RPBE has no dispersion, so it binds large fragments too weakly. A star marks what is adsorbed. Each fragment is alone in its cell on a clean face, where a film that grows is crowded and rough. Energies are electronic, with no zero-point energy unless they say so. The slab is Ti48N48, with its lowest 48 atoms held, in a cell of 1.07 nm² by 25 Å, with a dipole correction. Its k-mesh is 2×2 shifted for structures and 3×3 for energies, which are extrapolated from a Gaussian smearing of 0.2 eV. Each energy had a search for lower electronic states. rev-vdW-DF2's also tested for a magnet, and the other methods have spin only where it found one. Wavenumbers are with the slab held still, so by the reduced mass the stretch of a bond to one of its atoms is too low, by up to about half where that atom is much the lighter. Reactants and products are each at their lowest found, and apart, from runs that aren't among those timed here. Free molecules and solids were relaxed in rev-vdW-DF2 too, in cells and meshes of their own, and each method has one cutoff for them and the slab. Atoms count as bonded within 1.22 times the sum of their covalent radii plus 0.1 Å, and hollows of different stacking aren't told apart.", "search": "The learned potential PET-MAD began 18 scans and 40 guesses with the bonds half made, and refined the lowest, which it also tried at 24 other places. Another learned potential climbed from 32 copies of the lowest tops. DFT tried 4 of the lowest paths, and a lower one may exist. Moves between sites and conformers are taken to be faster than the step. One calculator jumped between all these structures, which is the likely cause of any warning on its trajectory's energy.", "known_errors": ["Against 15 barriers of small molecules on Ru, Rh, Ir and NiAl, derived from measurements (three are those of functionals that match molecular beams, one of them RPBE), the mean absolute error was 0.41 eV (46% of the mean size) in rev-vdW-DF2, 0.50 (55%) in r²SCAN+rVV10, 0.35 (39%) in optB88-vdW and 0.16 (18%) in RPBE. On average rev-vdW-DF2 put the 7 from the gas 0.56 eV (77%) too low, the 5 splittings on the surface 0.29 eV (31%) too low and the 3 recombinations 0.28 eV (22%) too high. In rev-vdW-DF2, 29 differences between them of over 0.2 eV (0.87 on average) were 58% off, and 86% had the right sign. So rev-vdW-DF2 missed our pass mark (0.2 eV and 25%, with differences under 50% off and 85% right in sign). RPBE met it. Trends between faces are barely tested. No measured case had a halogen, a precursor or a large ligand, or was on Mo or a silicide.", "A random 162 steps were searched again on PET-MAD alone, about three times as hard and from another seed. In rev-vdW-DF2 its top was over 0.1 eV lower (about 14% of a typical barrier) in 24, and that much higher in 11. Only 10 of the lower ones were converged saddles that lead to the products, and those were at most 0.5 eV lower.", "As a test of the program alone, VASP made r²SCAN+rVV10 single points on the same structures for 1099 steps of smaller fragments without spin. Its barriers differed from our DFT code's by a mean 0.004 eV (0.6% of their mean size), and by at most 0.03."], "outcome": "The top is a saddle that was converged on DFT's forces, with a negative curvature along its mode. DFT relaxations from its two sides gave the structures before and after it. Those could stop at 0.05 eV/Å, so either may be a shelf and no true minimum.", "top_above_the_reactants_eV": {"rev-vdW-DF2": 0.29, "r²SCAN+rVV10": 0.05, "optB88-vdW": 0.24, "RPBE": 0.36, "range": "0.31 eV, 132% of their mean size (0.24 eV without RPBE)"}, "top_above_the_free_molecule_eV": {"rev-vdW-DF2": -0.24, "r²SCAN+rVV10": -0.58, "optB88-vdW": -0.38, "RPBE": 0.48, "range": "1.06 eV, 252% of their mean size (0.34 eV without RPBE)", "signs": "differ, but only by RPBE's"}, "reaction_energy_eV": {"rev-vdW-DF2": -1.34, "r²SCAN+rVV10": -1.76, "optB88-vdW": -1.46, "RPBE": -1.46, "range": "0.42 eV, 28% of their mean size (0.42 eV without RPBE)", "signs": "agree"}, "rates": {"about": "By transition-state theory, at kT/h over the highest in free energy of the top and the two sides, with no tunnelling, diffusion or count of equivalent paths. Where two fragments meet, a constant is per site, and is to be multiplied by both coverages. The adsorbate's atoms vibrate harmonically on a rigid slab, with imaginary modes and those under 50 cm⁻¹ raised to that, which understates the entropy of what is loosely bound.", "°C": [200, 300, 400], "forward": {"rev-vdW-DF2_zero_point_change_to_the_top_eV": -0.08, "rev-vdW-DF2_prefactor_over_the_top_at_300_°C_per_s": "2.3e+12", "log10_rate_constant_per_s": {"rev-vdW-DF2": [10.0, 10.5, 10.8], "r²SCAN+rVV10": [12.6, 12.6, 12.6], "optB88-vdW": [10.7, 11.0, 11.3], "RPBE": [9.3, 9.9, 10.3], "range": [3.3, 2.7, 2.3], "range_without_RPBE": [2.6, 2.1, 1.8]}}, "backward": {"rev-vdW-DF2_zero_point_change_to_the_top_eV": -0.02, "rev-vdW-DF2_prefactor_over_the_top_at_300_°C_per_s": "2.9e+12", "log10_rate_constant_per_s": {"rev-vdW-DF2": [-4.8, -1.8, 0.4], "r²SCAN+rVV10": [-6.7, -3.3, -0.9], "optB88-vdW": [-5.4, -2.3, -0.1], "RPBE": [-6.9, -3.5, -1.1], "range": [2.1, 1.7, 1.5], "range_without_RPBE": [1.9, 1.5, 1.3]}}, "from_the_gas": {"about": "Of an ideal gas that is trapped at every collision, and then either leaves or takes this step, on 15 sites a nm².", "collisions_per_site_and_s_at_10_Pa": [6800.0, 6200.0, 5700.0], "log10_chance_per_collision": {"rev-vdW-DF2": [-0.3, -0.5, -0.6], "r²SCAN+rVV10": [0.0, 0.0, 0.0], "optB88-vdW": [0.0, 0.0, -0.1], "RPBE": [-7.6, -6.6, -5.9], "range": [7.6, 6.6, 5.9], "range_without_RPBE": [0.3, 0.5, 0.6]}}}, "in_rev-vdW-DF2": {"apart": {"CH3I*": "I to 1 Ti", "CH3*": "C to 1 Ti", "I*": "I to 1 Ti"}, "along_the_path": {"before": {"eV_against_the_top_on_the_structures_mesh": -0.35, "parting_C1–I5_Å": 2.17, "bonded": "I to 1 Ti"}, "top": {"eV_against_the_top_on_the_structures_mesh": 0.0, "parting_C1–I5_Å": 2.72, "bonded": "I to 1 Ti"}, "after": {"eV_against_the_top_on_the_structures_mesh": -1.48, "parting_C1–I5_Å": 4.41, "bonded": "C to 1 Ti; I to 2 Ti"}}, "at_the_top": {"bonds_to_the_slab_Å": {"I5–Ti(s)": [2.9]}, "own_bonds_Å": {"C1–H2": 1.09, "C1–H3": 1.09, "C1–H4": 1.09}, "bader_charge_e": -0.54, "bader_charges_e": {"C1": -0.23, "H2": 0.04, "H3": 0.03, "H4": 0.03, "I5": -0.41}, "work_function_eV": {"clean": 3.17, "with_it": 3.99}, "d_band_centre_of_the_bonded_atoms_when_clean_eV": 0.79, "moment_of_the_cell_μB": 0.75, "largest_move_of_a_slab_atom_Å": 0.12, "wavenumbers_cm-1": "298i 31 45 82 122 166 196 459 611 617 1356 1361 3004 3166 3195", "structure_Å": "C1 0.00 0.00 2.60; H2 -0.32 -0.49 3.52; H3 0.87 -0.40 2.08; H4 -0.72 0.65 2.10; I5 1.50 2.25 2.86; Ti(s) 1.49 2.23 -0.04"}}, "notes": ["In RPBE the reactant lies above the free molecule at this structure, so that method's rates here mean little.", "The top's structure and vibrations were found without spin. Its single point has spin, which lowers it by 0.04 eV in rev-vdW-DF2.", "No barrier was sought between the gas and its adsorbed state."], "run_times": ["a search for a fragment's poses with the learned potential PET-MAD (101 atoms): 137 s on 16 vCPUs (Intel Xeon).", "a search for a step's saddles with the learned potential PET-MAD (101 atoms): 1,229 s on 16 vCPUs (AMD EPYC).", "rev-vdW-DF2 search for a saddle and its ends in our DFT code, with the learned potential PET-MAD choosing the steps, 2 runs (101 atoms): 914 to 2,017 s each on 16 vCPUs (AMD EPYC, Intel Xeon).", "rev-vdW-DF2 relaxation of a slab in our DFT code (96 atoms): 72 s on 16 vCPUs (Intel Xeon).", "rev-vdW-DF2 single point on a slab in our DFT code, with a search for lower electronic states, 3 runs (96 to 101 atoms): 53 to 1,315 s each on 16 vCPUs (AMD EPYC, Intel Xeon).", "r²SCAN+rVV10 single point on a slab in our DFT code, with a search for lower electronic states (96 atoms): 141 s on 16 vCPUs (AMD EPYC).", "optB88-vdW single point on a slab in our DFT code, with a search for lower electronic states (96 atoms): 53 s on 16 vCPUs (AMD EPYC).", "RPBE single point on a slab in our DFT code, with a search for lower electronic states (96 atoms): 125 s on 16 vCPUs (Intel Xeon).", "searches for saddles and their ends with a learned potential, and not DFT (101 atoms): 40 s on one shared H100.", "r²SCAN+rVV10 single point on a slab in our DFT code, with a search for lower electronic states (101 atoms): 200 s on 32 vCPUs (AMD EPYC).", "optB88-vdW single point on a slab in our DFT code, with a search for lower electronic states (101 atoms): 209 s on 32 vCPUs (Intel Xeon).", "RPBE single point on a slab in our DFT code, with a search for lower electronic states (101 atoms): 183 s on 32 vCPUs (Intel Xeon).", "rev-vdW-DF2 force constants of an adsorbate by finite differences in our DFT code (101 atoms): 791 s on 16 vCPUs (Intel Xeon)."]}